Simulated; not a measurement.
{"formula": "Au2GaBi", "space_group": "R-3m", "property": "Bader charges", "method": {"name": "r²SCAN, with Bader's analysis of the density", "program": "our DFT code", "known_error": "In our tests on over 100 crystals, our DFT code's and VASP's mean charges of an element differed by 0.01 e in the median, and by about 0.3 e at most, in perchlorates, where our DFT code's match a calculation with all the electrons."}, "notes": ["A Bader charge is not an oxidation state: in a salt it's usually smaller, and in an alloy it also counts how the atoms share the space.", "Our own script averages the atoms' charges, and gives any maximum of the density on a bond between two like atoms of a non-metal or metalloid to those atoms.", "Electrons between the atoms, as in an electride, count as an atom's unless the density has a maximum there.", "The values leave out spin–orbit coupling."], "structure": {"cell": {"a": 4.174, "c": 17.282}, "sites": [["Au", "6c", 0, 0, 0.2718], ["Ga", "3a", 0, 0, 0], ["Bi", "3b", 0, 0, 0.5]], "relaxed_in": "r²SCAN", "starting_structure": "a calculated one from the Alexandria database"}, "values": {"mean_charges_e": {"Au": -0.64, "Ga": 0.65, "Bi": 0.63}, "mean_basin_volumes_Å3": {"Au": 23.8, "Ga": 14.0, "Bi": 25.4}}, "ground_state": {"method": "r²SCAN", "program": "our DFT code", "energy_above_hull_meV_per_atom": 58, "magnetic_order": "none"}, "run_times": {"this_property": ["Our DFT code, r²SCAN single point with Bader charges (4 atoms, 2,560 k-points): 23 s on 4 vCPUs (Intel Xeon)."]}}